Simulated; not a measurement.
{"what": "The passage of one C atom through monolayer h-BN with a single N vacancy.", "series": ["Non-metal atoms through monolayer h-BN with a single N vacancy (the atom changes)", "C atoms through openings in monolayer h-BN (the opening changes)"], "method": "Plane-wave PAW DFT in VASP 6.6.1, with Gaussian smearing of 0.01 eV, and a correction of the energy for the cell's dipole. Structures, and every value that names no other method, are from r²SCAN+rVV10 on Γ alone, at its own lattice constant. Structures, paths and vibrations are on quicker settings (450 eV, coarser grids and softer datasets), and the values under energies are single points at 500 eV. At each minimum and top the next lower total moment was tried too. So was the next higher, if the free guest and the empty sheet have that much, if moments were opposed, or if the gap for turning a spin was under 1.2 eV. Where a low-lying state had two or more unpaired electrons on separate atoms, one start with those opposed was tried as well. The values of HSE06+D3(BJ), rev-vdW-DF2, RPBE+D3(0) are single points at those structures, from r²SCAN+rVV10's lowest spin state and any of another total within 0.4 eV, and not their own minima or saddles. D3 is added by the library dftd3, with no three-body term. The periodic cell is neutral, with one guest, and the sheet free-standing, with no substrate or field. Spin is collinear, with no spin–orbit coupling. Energies are static, with no zero-point or thermal terms, except where they say so.", "search": "The learned potential PET-MAD-S 1.6 proposed the structures: it dropped the atom on up to ten spots of each face (or of one, where they're alike) and put it at 16 random places in the sheet, all within 2.3 Å of the defect's middle, and relaxed 1 way through, of which 1 had its minima relaxed in DFT. The minima and tops given here were then relaxed in r²SCAN+rVV10, with every atom free and the cell fixed, by our own optimiser. A hop's images were roughly relaxed across it, each with a spring to its proposed place, and its saddle was then converged with no spring. A saddle's order was tested only in the guest's own vibrations. The atom was also dropped into the widest channel in r²SCAN+rVV10 itself, and straight over the potential's best landing if that lay within the sheet and no other drop had reached it. The path is the lowest over all those hops, which may be joined through copies by symmetry. Hops that looked far lower than the highest weren't climbed. No path was tried on which the atom stays behind in place of one of the sheet's, or carries one away, so a lower route may exist.", "lab_check": "This kind missed its only measured barrier: r²SCAN+rVV10 gives 4.2 eV for H through flat graphene, four times the 1.0 eV that one lab infers for it (Sun et al., arXiv:1912.09220), perhaps of another process. H's binding to graphene is within 3% of a value inferred from its lifetime on graphite, and Si's bond in graphene's vacancy within 4% of its imaged length. Six of seven observed sites or moments are right. The exception is H on h-BN, which is seen on B in a thin film, and here rests unbonded. Nothing is checked for the chalcogenides, or for a barrier at a defect.", "known_errors": "The search can miss a lower path or minimum. Two random cases that were searched again, harder and from another seed, gave the same within 1 meV, which is too few to say how often. The cell's size is still untested for atoms. The other functionals are at the main one's lattice constant, so part of their spread is strain. In graphene and h-BN, RPBE gains about 0.8 eV for each Å by which the sheet's bonds lengthen in all, which can be most of a low barrier, and rev-vdW-DF2 a third of that. ", "definitions": "A minimum counts if the guest has pulled none of the sheet's atoms from its place and lies within 3.1 Å of the defect's axis, or else only where no other was found. A landing is the lowest such one that an atom dropped from that side relaxed into, which can lie within the sheet, or any lower one on the paths at over 0.5 Å from the middle on that side, if the way from there has the same top. A barrier is the path's top over that landing, so it leaves out the energy to get away again afterwards. The binding energy is the free atom's and the empty sheet's, less that of the deepest minimum that counts, which needn't lie on the path. A height is over the sheet's middle plane, as that lies about the atom. ", "empty_sheet": {"cell": "B36N35", "lattice_constant_A": 2.498, "faces_are_alike": false, "widest_straight_channel_radius_to_the_nuclei_A": 1.39, "buckling_A": 0.51, "cell_moment_muB": {"r²SCAN+rVV10": 1.0, "HSE06+D3(BJ)": 1.0, "rev-vdW-DF2": 1.0, "RPBE+D3(0)": 1.0}, "gap_between_the_cells_levels_at_Γ_eV": {"r²SCAN+rVV10": 1.53, "HSE06+D3(BJ)": 1.85}, "about": "It was relaxed from the lowest form that an earlier search, in our DFT code, had found from starts near the plain cut. One whose atoms have hopped to other sites could be lower.", "largest_move_as_the_opening_relaxed_A": 0.36}, "free_atom_moment_muB": {"r²SCAN+rVV10": 2.0, "HSE06+D3(BJ)": 2.0, "rev-vdW-DF2": 2.0, "RPBE+D3(0)": 2.0}, "outcome": "From above the atom relaxes as far as it does from below, so no barrier was found on the way in. What holds it back is the depth of its minimum. Another drop stopped further out, at a height of 1.8 Å and 7.7 eV higher in r²SCAN+rVV10, and the hop in from there wasn't climbed. In r²SCAN+rVV10 the opening holds the atom 10.1 eV more tightly than the perfect sheet's face does, so getting away costs more than passing.", "energies": {"barrier_from_above_eV": {"r²SCAN+rVV10": 0.0}, "barrier_from_below_eV": {"r²SCAN+rVV10": 0.0}, "binding_energy_eV": {"r²SCAN+rVV10": 11.18, "HSE06+D3(BJ)": 11.48, "rev-vdW-DF2": 10.91, "RPBE+D3(0)": 10.42}, "deepest_minimum_over_an_adatom_on_the_perfect_sheet_eV": {"r²SCAN+rVV10": -10.11, "HSE06+D3(BJ)": -10.47, "rev-vdW-DF2": -9.76, "RPBE+D3(0)": -9.38}}, "agreement": {"binding_energy": "The 4 functionals span 1.06 eV (9% of r²SCAN+rVV10's value), and agree on the sign."}, "landing_from_above": {"height_A": 0.07, "nearest_neighbours_A": {"B": [1.5, 1.5, 1.5]}, "moment_in_the_guest's_paw_sphere_muB": 0.31, "guest_bader_charge_e": -2.13, "largest_move_of_a_sheet_atom_A": 0.47, "cell_moment_muB": {"r²SCAN+rVV10": 1.0, "HSE06+D3(BJ)": 1.0, "rev-vdW-DF2": 1.0, "RPBE+D3(0)": 1.0}, "gap_between_the_cells_levels_at_Γ_eV": {"r²SCAN+rVV10": 1.4, "HSE06+D3(BJ)": 2.13}}, "landing_from_below": {"height_A": -0.05, "nearest_neighbours_A": {"B": [1.5, 1.5, 1.5]}, "moment_in_the_guest's_paw_sphere_muB": 0.31, "guest_bader_charge_e": -2.13, "largest_move_of_a_sheet_atom_A": 0.3, "cell_moment_muB": {"r²SCAN+rVV10": 1.0, "HSE06+D3(BJ)": 1.0, "rev-vdW-DF2": 1.0, "RPBE+D3(0)": 1.0}, "gap_between_the_cells_levels_at_Γ_eV": {"r²SCAN+rVV10": 1.4, "HSE06+D3(BJ)": 2.12}}, "structures": {"about": "Cartesian positions in Å, from r²SCAN+rVV10, of the guest and then of 24 of the sheet's atoms about its way.", "cell": [[14.99, 0.0, 0.0], [-7.495, 12.982, 0.0], [0.0, 0.0, 14.0]], "empty": ["B -1.09 0.70 0.12", "B -2.47 2.87 -0.01", "N -1.21 2.14 -0.03", "B 1.24 -3.60 -0.14", "B 0.00 -1.43 -0.36", "N 1.23 -2.14 -0.18", "B 1.09 0.70 0.12", "N 2.39 0.00 0.15", "B 0.00 2.91 -0.06", "N 1.21 2.14 -0.03", "N 0.00 4.34 -0.09", "B 2.47 -1.44 0.01", "N 3.73 -2.15 0.04", "B 3.68 0.71 0.13", "B 2.47 2.87 -0.01", "N 3.72 2.15 0.08", "N -3.73 -2.15 0.04", "B -3.68 0.71 0.13", "N -2.39 0.00 0.15", "N -3.72 2.15 0.08", "B -1.24 -3.60 -0.14", "N 0.00 -4.33 -0.16", "B -2.47 -1.44 0.01", "N -1.23 -2.14 -0.18"], "landing_from_above": ["C 0.00 0.00 0.13", "B -1.30 0.75 0.10", "B -2.51 2.90 0.02", "N -1.27 2.19 0.06", "B 1.26 -3.63 0.03", "B 0.00 -1.50 0.10", "N 1.26 -2.19 0.06", "B 1.30 0.75 0.09", "N 2.53 0.01 0.06", "B 0.00 2.89 0.05", "N 1.27 2.19 0.06", "N 0.00 4.33 0.01", "B 2.50 -1.44 0.05", "N 3.75 -2.16 0.02", "B 3.77 0.73 0.02", "B 2.51 2.90 0.01", "N 3.76 2.17 0.00", "N -3.75 -2.16 0.02", "B -3.77 0.73 0.03", "N -2.53 0.01 0.07", "N -3.76 2.17 0.01", "B -1.26 -3.63 0.03", "N 0.00 -4.34 0.01", "B -2.50 -1.44 0.05", "N -1.26 -2.19 0.06"], "landing_from_below": ["C 0.00 0.00 -0.11", "B -1.30 0.75 -0.08", "B -2.51 2.90 -0.02", "N -1.27 2.19 -0.06", "B 1.26 -3.63 -0.02", "B 0.00 -1.50 -0.08", "N 1.26 -2.19 -0.06", "B 1.30 0.75 -0.08", "N 2.53 0.01 -0.06", "B 0.00 2.89 -0.05", "N 1.27 2.19 -0.06", "N 0.00 4.33 -0.02", "B 2.50 -1.44 -0.05", "N 3.75 -2.16 -0.02", "B 3.77 0.73 -0.02", "B 2.51 2.90 -0.02", "N 3.76 2.17 -0.01", "N -3.75 -2.16 -0.01", "B -3.77 0.73 -0.02", "N -2.53 0.01 -0.06", "N -3.76 2.17 -0.01", "B -1.26 -3.63 -0.02", "N 0.00 -4.34 -0.01", "B -2.50 -1.44 -0.05", "N -1.26 -2.19 -0.06"]}, "run_times": ["r²SCAN+rVV10 relaxations of the perfect sheet's unit in VASP, at eight lattice constants (2 atoms): 412 s on 8 vCPUs (AMD EPYC).", "r²SCAN+rVV10 relaxation in VASP, with any trials of other spin states, 6 runs (71 to 72 atoms): 1,248 to 12,424 s each on 16 vCPUs (AMD EPYC).", "a search for resting places and paths, by the learned potential PET-MAD-S 1.6 (72 atoms): 186 s on 8 vCPUs (AMD EPYC).", "single points in VASP, with any trials of other spin states, by r²SCAN+rVV10, rev-vdW-DF2, RPBE+D3(0), 3 runs (71 to 72 atoms): 803 to 1,575 s each on 16 vCPUs (AMD EPYC, Intel Xeon).", "single points in VASP, with any trials of other spin states, by r²SCAN+rVV10, HSE06+D3(BJ), 3 runs (71 to 72 atoms): 540 to 1,048 s each on 32 vCPUs (AMD EPYC, Intel Xeon).", "single points in VASP, with any trials of other spin states, by r²SCAN+rVV10, rev-vdW-DF2, RPBE+D3(0) (1 atoms): 445 s on 8 vCPUs (AMD EPYC).", "single points in VASP, with any trials of other spin states, by r²SCAN+rVV10, HSE06+D3(BJ) (1 atoms): 322 s on 8 vCPUs (AMD EPYC).", "single points in VASP, with any trials of other spin states, by r²SCAN+rVV10 (1 atoms): 150 s on 8 vCPUs (AMD EPYC)."]}